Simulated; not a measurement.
{"formula": "Cd2SnGeP4", "space_group": "I-4", "property": "lattice thermal conductivity", "of": {"temperature_K": 300}, "method": {"name": "the phonons' Boltzmann equation with three-phonon, four-phonon and isotope scattering, and wave-like tunnelling between branches, on forces from r²SCAN", "program": "The DFT code, phono3py 4.13 and FourPhonon 1.3, with our own scripts for the force constants", "known_error": "In our test of r²SCAN near 300 K on 44 crystals that are bonded in three dimensions, it lay typically 13% above single crystals' measured values and 50% above polycrystals', and one in ten was off by a factor of 2."}, "notes": ["Sn and Ge are ordered here on sites with like surroundings, over which a real sample may mix them at random. The conductivity is the ordered model's. Scattering by disorder is left out, so the disordered alloy's may be several times lower, above all where it mixes unlike masses.", "The conductivity is a mean over directions, for the perfect lattice as it is at 0 K, whether or not that survives to this temperature.", "The force constants were fitted to the forces in 178 randomly displaced supercells, with Born charges found by perturbation theory with r²SCAN.", "The strongest bonds set the cubic forces' share, which says little of a loosely held atom.", "The carriers' medians are weighted by the heat that each mode carries, and that of the free path needn't be the product of the other two. These medians follow whichever modes still carry the heat, so more scattering can raise them.", "Branches are counted from the lowest at each wavevector.", "The phonons' mesh has 1,210 wavevectors, and a listed mode's share of the heat is that of all its equivalent wavevectors together. The modes nearest Γ also stand for the longer waves that the mesh misses, so their shares, and those of the lowest frequencies, depend on the mesh.", "The grains' walls are taken to scatter every phonon. The values by axis within one grain have the bulk crystal's tunnelling.", "An element's sites are numbered in the order in which the structure lists them.", "Wavevectors q are in the reciprocal axes of the conventional cell.", "The values leave out spin–orbit coupling."], "values": {"conductivity_W_per_m_K": 14, "conductivity_by_axis_W_per_m_K": {"a": 14, "b": 14, "c": 13}, "isotopically_pure_conductivity_W_per_m_K": 14, "conductivity_in_100_nm_grains_W_per_m_K": 4.5, "conductivity_by_axis_within_one_100_nm_grain_W_per_m_K": {"a": 4.7, "b": 4.7, "c": 4.1}, "frequency_below_which_heat_is_carried_in_100_nm_grains_cm-1": {"50%": 53, "90%": 116}, "percent_of_heat_by_the_lowest_three_branches_in_100_nm_grains": 62, "lattice_thermal_diffusivity_mm2_per_s": 8.8, "isochoric_heat_capacity_MJ_per_m3_K": 1.56, "heat_carriers": {"median_free_path_nm": 330, "median_speed_km_per_s": 2.4, "median_lifetime_ps": 120, "percent_of_heat_capacity_that_carries_half_the_heat": 0.53}, "frequency_below_which_heat_is_carried_cm-1": {"50%": 39, "90%": 75}, "percent_of_heat_by_frequency_cm-1": {"0 to 20": 13, "20 to 40": 43, "40 to 60": 29, "60 to 80": 6, "80 to 100": 4, "100 to 120": 2, "over 120": 3}, "percent_of_heat_by_branch": {"1": 31, "2": 30, "3": 25, "4": 2, "5": 3, "6": 2, "7 to 24": 8}, "modes_that_carry_the_most_heat": [{"branch": 3, "at": "q = (1/11, 0, 0)", "equivalent_wavevectors": 4, "frequency_cm-1": 24, "speed_km_per_s": 4.6, "lifetime_ps": 330, "percent_of_heat": 6.4}, {"branch": 3, "at": "q = (1/11, 0, 1/5)", "equivalent_wavevectors": 8, "frequency_cm-1": 39, "speed_km_per_s": 4.7, "lifetime_ps": 140, "percent_of_heat": 5.2}, {"branch": 2, "at": "q = (1/11, 0, 0)", "equivalent_wavevectors": 4, "frequency_cm-1": 16, "speed_km_per_s": 3.0, "lifetime_ps": 460, "percent_of_heat": 3.6}, {"branch": 1, "at": "q = (1/11, 0, 1/5)", "equivalent_wavevectors": 8, "frequency_cm-1": 17, "speed_km_per_s": 2.1, "lifetime_ps": 410, "percent_of_heat": 3.0}, {"branch": 3, "at": "q = (1/11, 1/11, 0)", "equivalent_wavevectors": 4, "frequency_cm-1": 36, "speed_km_per_s": 4.8, "lifetime_ps": 160, "percent_of_heat": 2.9}, {"branch": 3, "at": "q = (0, 0, 1/5)", "equivalent_wavevectors": 2, "frequency_cm-1": 26, "speed_km_per_s": 4.4, "lifetime_ps": 260, "percent_of_heat": 2.7}, {"branch": 2, "at": "q = (1/11, 0, 1/5)", "equivalent_wavevectors": 8, "frequency_cm-1": 25, "speed_km_per_s": 2.9, "lifetime_ps": 180, "percent_of_heat": 2.7}, {"branch": 3, "at": "q = (1/11, 1/11, 1/5)", "equivalent_wavevectors": 8, "frequency_cm-1": 49, "speed_km_per_s": 4.7, "lifetime_ps": 77, "percent_of_heat": 2.5}], "heat_capacity_weighted_anharmonic_linewidth_percent_of_frequency": 0.57, "cubic_forces_at_classical_thermal_displacements_percent_of_harmonic": 17, "four_phonon_percent_of_heat_carrying_phonons_scattering": 14, "tunnelling_percent_of_conductivity": 0}, "structure": {"cell": {"a": 5.845, "c": 11.227}, "sites": [["Cd", "2a", 0, 0, 0], ["Cd", "2c", 0, 0.5, 0.25], ["Sn", "2b", 0, 0, 0.5], ["Ge", "2d", 0, 0.5, 0.75], ["P", "8g", 0.2293, 0.2649, 0.6309]], "relaxed_in": "r²SCAN", "starting_structure": "a calculated one from the Open Quantum Materials Database"}, "ground_state": {"method": "r²SCAN", "program": "dft", "energy_above_hull_meV_per_atom": 4, "magnetic_order": "none"}, "notes_on_the_results": {"notes": ["The conductivity would be 18% higher without four-phonon scattering, and 1% lower in the relaxation-time approximation.", "Our own correction for the longest sound waves, which phono3py's mesh samples poorly, gives 15% of the conductivity.", "By the fitted force constants, the lowest optical mode at Γ is 62 cm⁻¹, moving the atoms mostly perpendicular to c, with 76% of its kinetic energy on Cd (43% on Cd2 and 33% on Cd1) and 13% on P; and the lowest mode of the waves that double the cell, at q = (1/2, 1/2, 0), is 51 cm⁻¹, with 69% of its kinetic energy on Cd (50% on Cd1 and 19% on Cd2), 15% on Sn and 15% on P.", "A separate calculation of its harmonic spectrum, by frozen waves, found no imaginary mode at its own wavevectors.", "The remaining notes are on the crystal's structure and ground state.", "At its size, the gap in r²SCAN is typically 20 to 40% too narrow, by our tests, and can be under half the real one."]}, "run_times": {"this_property": ["Drawing of randomly displaced supercells: 1 s on 4 vCPUs (Intel Xeon).", "r²SCAN single point, 96 runs: from 8 s (32 atoms, 12 k-points) to 20 s (40 atoms, 12 k-points) on 16 vCPUs (AMD EPYC), summing to 19 min.", "r²SCAN single point, 86 runs: from 15 s (24 atoms, 12 k-points) to 43 s (32 atoms, 9 k-points) on 4 vCPUs, summing to 35 min.", "r²SCAN DFPT permittivity and Born charges with their ground state (8 atoms, 128 k-points, further k-points of its own for the field's response): 2.2 min on 16 vCPUs (AMD EPYC).", "phono3py and FourPhonon, phonon Boltzmann transport with three-phonon scattering and randomly sampled four-phonon processes, after a fit of force constants to given forces (8 atoms, 1,210 three-phonon q-points): 2.5 min on 16 vCPUs (AMD EPYC).", "Together these used 8.5 vCPU-hours."]}}